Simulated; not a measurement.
{"material": "amorphous SiO₂/largely crystalline HfO₂ with an oxide layer of 75% Zr and 25% Mg", "family": "dipole layers between amorphous silica and largely crystalline hafnia", "design": {"dopant": "Mg", "codopant": "Zr", "share": 75}, "added_cations_1e14_per_cm2": {"Mg": 1.81, "Zr": 5.44}, "method": "Learned potentials made this structure. NEP89 quenched the two films, and PET-MAD relaxed them, and then, with every mass set to 25 u, melted the middle of the stack at 5000 K, held it at 3200 K for 4.5 ps, cooled it to 1400 K in 9 ps and then to 100 K, and relaxed it. r²SCAN at 500 eV (PAW, Γ point, dipole correction) then relaxed it for up to 12 steps, towards 0.12 eV/Å. Atoms tagged 0 stayed where the potentials put them, and those tagged 2 moved as one body. The undoped stacks' and crystalline oxides' values were calculated beforehand in the DFT code, with the same PAW files. A threshold shift is the vacuum step of a blank, which is the same stack with a layer of HfO₂, less this stack's.", "check_against_measurements": "This method missed its check: for six elements, differences between mean shifts were 0.32 V off, where 0.25 was allowed and predicting no change gives 0.44. That supports a large change's direction, and not its size. The other quantities are unchecked. No measured shift was compared for Zr.", "limits": "There is no silicon channel, gate metal or fixed charge, and the layer was put at the interface by hand. The potentials have no explicit long-range electrostatics. PET-MAD's energies favour large dipoles more than r²SCAN's do, so it probably exaggerates differences between layers. The slab's free faces can set its gap. The melt's height is fixed by an assumed volume for each oxide, which the added thickness mostly repeats.", "note": "This is one small glass. Its step scatters from glass to glass by 0.6 to 1.2 V, depending on the layer, so only the mean of many is a prediction. A state's shares are as the DFT code divides it among the atoms, and another division would give other shares.", "zero_of_the_shifts": "The blank only adds HfO₂ to HfO₂, which should shift nothing, yet its vacuum step lies 0.26 ± 0.05 V from that of the stack with no layer, for an unknown cause. So the zero of these shifts is unsure by about that much, and those from the blank were mostly more negative than the measured ones. This layer's mean shift is negative from the blank and positive from the stack with no layer, so the calculation doesn't show which way it moves a threshold.", "threshold_shift_of_all_cells_V": {"mean": -0.092, "standard_error": 0.061, "cells": 128, "mean_from_the_stack_with_no_layer": 0.173}, "r2SCAN": {"vacuum_step_hafnia_less_silica_eV": -0.861, "slab_gap_eV": 3.896, "highest_filled_state_shares": {"Si": 0.0, "O": 0.93, "Hf": 0.06, "Zr": 0.0, "Mg": 0.0}, "lowest_empty_state_shares": {"Si": 0.02, "O": 0.32, "Hf": 0.05, "Zr": 0.61, "Mg": 0.01}, "threshold_shift_V": 0.24, "largest_force_left_eV_per_angstrom": 0.103, "dopants": {"Mg": {"effective_coordination_number": 4.71, "oxygen_bond_angstrom": 2.063, "share_of_its_oxygens_on_Si": 0.5, "share_of_its_oxygens_on_Hf": 0.7}, "Zr": {"effective_coordination_number": 5.42, "oxygen_bond_angstrom": 2.11, "share_of_its_oxygens_on_Si": 0.54, "share_of_its_oxygens_on_Hf": 0.54}}, "Si_O_Si_bridges": 39, "oxygens_on_one_Si": 18, "O_O_bonds": 0}, "structure_from_the_learned_potentials": {"cell_angstrom": [10.5, 10.5, 29.0], "elements": "Si O O Si Si O O O O Si O O O Si O Si O Si O O O O Si O Si Si Si Si O O Si O O O Si Si Si Si O O O O Si O O O Si O O O O O O O O Si O O O O O O O O O Si O Si O Si O Si O O O Hf O O Hf O Hf Hf Hf O O Hf Hf O Hf O O O Hf O Hf O O O O O Hf Hf O O Hf O Hf O O O O O O Hf Hf O O Hf O O O O O Hf O Hf O O O Hf O Hf O O O Hf Hf O O Hf O O O O O Zr O Mg O O O O O O O Zr O Zr O Mg O Zr O Zr O Zr", "tags": "0111101011101010110111000111001100110100100001010011111111011110001000012122112121212112222112111121222122111121111221221211222222122112121121211111111111111111111111", "positions_angstrom": [[6.169, 8.598, 8.506], [1.308, 10.396, 11.151], [10.003, 3.143, 9.803], [10.37, 10.001, 10.583], [8.254, 3.765, 13.019], [3.147, 6.063, 6.747], [3.591, 6.236, 10.712], [7.966, 6.501, 6.004], [5.465, 8.004, 9.831], [8.579, 8.231, 12.309], [5.514, 8.811, 14.655], [3.481, 0.656, 8.167], [6.727, 3.595, 12.561], [1.668, 5.991, 7.437], [7.387, 9.146, 12.907], [1.436, 3.488, 6.138], [3.224, 9.555, 13.958], [10.477, 1.932, 13.593], [7.749, 8.847, 8.697], [3.263, 4.271, 15.586], [4.898, 1.223, 10.199], [1.559, 7.598, 11.559], [9.06, 3.06, 6.484], [9.16, 4.525, 7.128], [2.323, 1.757, 8.354], [0.04, 3.865, 11.155], [5.497, 4.519, 11.987], [1.982, 6.417, 10.537], [2.502, 4.258, 5.125], [5.231, 5.897, 5.347], [8.912, 7.944, 9.348], [9.187, 4.406, 11.866], [0.892, 1.212, 8.876], [1.892, 6.64, 8.917], [4.91, 7.113, 11.048], [10.143, 3.214, 16.349], [6.396, 6.218, 6.491], [4.262, 8.294, 13.782], [6.425, 4.864, 7.428], [9.197, 1.808, 7.517], [8.84, 7.25, 13.593], [5.918, 7.503, 7.346], [6.14, 3.351, 6.851], [2.119, 2.193, 6.802], [5.834, 2.175, 7.921], [2.867, 2.776, 9.499], [3.899, 4.96, 5.774], [4.561, 8.174, 12.208], [10.445, 3.09, 5.543], [4.702, 3.563, 6.102], [3.673, 6.936, 14.388], [3.257, 2.436, 12.159], [1.162, 5.002, 10.885], [8.684, 2.481, 16.327], [5.999, 6.016, 11.582], [3.956, 2.493, 10.705], [4.978, 3.758, 10.674], [9.288, 0.65, 10.094], [7.493, 2.953, 5.968], [9.779, 4.79, 16.337], [8.436, 7.494, 10.857], [10.263, 8.831, 9.472], [0.641, 2.811, 12.342], [9.209, 6.753, 8.335], [0.376, 6.528, 6.516], [5.028, 0.92, 8.585], [9.804, 9.308, 12.009], [9.854, 1.72, 8.999], [5.696, 10.062, 8.085], [9.309, 6.097, 6.886], [1.32, 4.409, 7.498], [4.288, 3.216, 16.368], [7.385, 10.136, 22.058], [5.82, 3.515, 16.025], [2.132, 2.401, 23.823], [5.636, 3.772, 22.348], [4.313, 4.655, 13.076], [0.521, 0.453, 13.835], [3.887, 6.356, 23.451], [9.841, 6.604, 19.519], [2.135, 3.771, 22.35], [3.22, 6.379, 16.221], [9.135, 9.022, 22.35], [3.918, 8.301, 16.772], [5.638, 5.21, 23.874], [5.72, 7.542, 18.054], [1.242, 6.643, 20.039], [7.384, 7.61, 21.866], [0.387, 6.357, 23.451], [0.382, 7.609, 21.866], [9.135, 7.652, 23.824], [2.709, 6.629, 18.644], [10.409, 6.264, 14.895], [5.637, 10.46, 23.873], [0.354, 2.735, 19.698], [1.993, 8.592, 20.266], [6.542, 9.275, 16.926], [8.767, 9.441, 20.172], [2.132, 7.65, 23.826], [1.319, 6.441, 16.227], [2.134, 9.021, 22.352], [7.387, 6.357, 23.45], [3.88, 7.609, 21.867], [9.33, 10.217, 17.51], [0.386, 1.108, 23.448], [0.385, 10.135, 22.06], [9.325, 8.411, 18.528], [5.236, 3.488, 20.178], [2.066, 4.632, 20.184], [5.647, 0.55, 20.561], [0.382, 2.359, 21.864], [2.18, 1.735, 19.589], [0.762, 8.451, 17.996], [7.719, 0.689, 16.736], [7.657, 0.736, 20.152], [9.135, 10.46, 23.874], [3.879, 2.359, 21.864], [4.306, 1.702, 19.755], [0.387, 4.886, 22.061], [2.136, 10.459, 23.874], [9.441, 1.5, 19.72], [5.633, 2.402, 23.819], [7.612, 4.607, 18.19], [4.131, 5.01, 19.292], [2.138, 5.209, 23.875], [3.886, 1.108, 23.449], [9.133, 2.402, 23.82], [3.886, 4.885, 22.06], [5.633, 7.652, 23.822], [9.136, 3.773, 22.348], [4.66, 8.558, 19.268], [7.386, 1.108, 23.447], [3.885, 10.135, 22.06], [5.776, 6.046, 19.783], [6.889, 1.247, 18.41], [5.635, 9.023, 22.349], [2.818, 8.989, 18.446], [7.381, 2.361, 21.863], [0.438, 2.769, 14.937], [7.867, 5.625, 19.779], [9.137, 5.21, 23.874], [9.277, 4.084, 20.29], [7.386, 4.888, 22.058], [3.965, 0.324, 18.08], [6.259, 0.793, 15.251], [7.442, 4.652, 16.251], [7.621, 7.349, 18.654], [2.318, 1.543, 17.488], [8.382, 4.644, 14.328], [8.813, 2.139, 13.312], [9.288, 7.788, 16.282], [3.889, 3.229, 17.984], [3.723, 1.764, 15.86], [1.884, 10.273, 16.703], [8.663, 10.091, 15.086], [0.167, 9.473, 16.016], [4.745, 5.742, 17.467], [4.622, 10.307, 16.018], [0.649, 8.261, 14.401], [7.526, 0.465, 13.68], [0.608, 2.762, 17.58], [2.614, 3.857, 13.578], [6.851, 6.558, 15.969], [1.489, 9.244, 12.822], [1.182, 5.207, 13.742], [7.538, 8.26, 15.096]]}, "structure_after_r2SCAN": {"cell_angstrom": [10.5, 10.5, 29.0], "elements": "Si O O Si Si O O O O Si O O O Si O Si O Si O O O O Si O Si Si Si Si O O Si O O O Si Si Si Si O O O O Si O O O Si O O O O O O O O Si O O O O O O O O O Si O Si O Si O Si O O O Hf O O Hf O Hf Hf Hf O O Hf Hf O Hf O O O Hf O Hf O O O O O Hf Hf O O Hf O Hf O O O O O O Hf Hf O O Hf O O O O O Hf O Hf O O O Hf O Hf O O O Hf Hf O O Hf O O O O O Zr O Mg O O O O O O O Zr O Zr O Mg O Zr O Zr O Zr", "tags": "0111101011101010110111000111001100110100100001010011111111011110001000012122112121212112222112111121222122111121111221221211222222122112121121211111111111111111111111", "positions_angstrom": [[6.169, 8.598, 8.506], [1.431, 10.4, 11.03], [10.016, 3.171, 9.727], [10.468, 10.026, 10.508], [8.349, 3.791, 12.92], [3.147, 6.063, 6.747], [3.634, 6.2, 10.686], [7.966, 6.501, 6.004], [5.46, 7.996, 9.803], [8.714, 8.276, 12.242], [5.663, 8.824, 14.534], [3.481, 0.656, 8.167], [6.835, 3.571, 12.433], [1.668, 5.991, 7.437], [7.515, 9.196, 12.798], [1.436, 3.488, 6.138], [3.396, 9.63, 13.893], [10.602, 1.971, 13.469], [7.749, 8.847, 8.697], [3.4, 4.372, 15.527], [4.908, 1.216, 10.195], [1.63, 7.609, 11.517], [9.06, 3.06, 6.484], [9.16, 4.525, 7.128], [2.323, 1.757, 8.354], [0.096, 3.884, 11.067], [5.589, 4.503, 11.919], [2.033, 6.412, 10.519], [2.502, 4.258, 5.125], [5.231, 5.897, 5.347], [8.954, 7.98, 9.309], [9.266, 4.459, 11.777], [0.892, 1.212, 8.876], [1.892, 6.64, 8.917], [4.948, 7.08, 11.01], [10.315, 3.302, 16.198], [6.396, 6.218, 6.491], [4.38, 8.313, 13.721], [6.425, 4.864, 7.428], [9.197, 1.808, 7.517], [9.001, 7.31, 13.514], [5.918, 7.503, 7.346], [6.14, 3.351, 6.851], [2.119, 2.193, 6.802], [5.834, 2.175, 7.921], [2.884, 2.782, 9.485], [3.899, 4.96, 5.774], [4.599, 8.175, 12.138], [10.445, 3.09, 5.543], [4.702, 3.563, 6.102], [3.75, 6.983, 14.321], [3.321, 2.46, 12.143], [1.221, 5.006, 10.815], [8.878, 2.545, 16.199], [6.07, 6.008, 11.506], [3.988, 2.506, 10.682], [5.026, 3.753, 10.613], [9.324, 0.662, 10.113], [7.493, 2.953, 5.968], [9.928, 4.871, 16.177], [8.547, 7.512, 10.818], [10.299, 8.885, 9.372], [0.713, 2.804, 12.186], [9.209, 6.753, 8.335], [0.376, 6.528, 6.516], [5.028, 0.92, 8.585], [9.948, 9.334, 11.939], [9.854, 1.72, 8.999], [5.696, 10.062, 8.085], [9.309, 6.097, 6.886], [1.32, 4.409, 7.498], [4.475, 3.298, 16.198], [7.673, 10.172, 21.849], [5.997, 3.578, 15.815], [2.419, 2.437, 23.615], [5.923, 3.808, 22.14], [4.459, 4.653, 13.052], [0.677, 0.506, 13.732], [4.175, 6.392, 23.242], [10.103, 6.676, 19.308], [2.423, 3.807, 22.142], [3.365, 6.446, 16.191], [9.422, 9.058, 22.142], [4.104, 8.38, 16.627], [5.926, 5.246, 23.666], [5.955, 7.623, 17.902], [1.493, 6.676, 19.852], [7.672, 7.646, 21.658], [0.675, 6.393, 23.242], [0.67, 7.645, 21.658], [9.423, 7.688, 23.616], [2.922, 6.688, 18.423], [10.581, 6.371, 14.797], [5.925, 10.496, 23.665], [0.615, 2.788, 19.509], [2.255, 8.614, 20.07], [6.764, 9.338, 16.762], [9.046, 9.499, 19.974], [2.42, 7.686, 23.618], [1.464, 6.509, 16.129], [2.422, 9.057, 22.144], [7.675, 6.393, 23.242], [4.168, 7.645, 21.659], [9.506, 10.32, 17.34], [0.673, 1.144, 23.24], [0.673, 10.171, 21.852], [9.564, 8.468, 18.312], [5.532, 3.532, 19.98], [2.361, 4.689, 19.993], [5.916, 0.587, 20.389], [0.669, 2.395, 21.656], [2.451, 1.779, 19.382], [0.999, 8.613, 17.787], [7.879, 0.772, 16.57], [7.924, 0.782, 19.961], [9.423, 10.496, 23.666], [4.166, 2.395, 21.656], [4.608, 1.74, 19.541], [0.675, 4.922, 21.853], [2.424, 10.495, 23.666], [9.689, 1.575, 19.52], [5.92, 2.438, 23.611], [7.813, 4.662, 18.056], [4.42, 5.05, 19.149], [2.426, 5.245, 23.667], [4.173, 1.144, 23.24], [9.42, 2.438, 23.612], [4.173, 4.921, 21.852], [5.921, 7.688, 23.614], [9.423, 3.809, 22.14], [4.888, 8.651, 19.098], [7.674, 1.144, 23.239], [4.172, 10.171, 21.852], [6.027, 6.121, 19.648], [7.084, 1.344, 18.256], [5.922, 9.059, 22.141], [3.052, 9.102, 18.274], [7.668, 2.397, 21.655], [0.599, 2.844, 14.78], [8.126, 5.7, 19.616], [9.424, 5.246, 23.666], [9.573, 4.162, 20.09], [7.674, 4.924, 21.85], [4.221, 0.408, 17.85], [6.39, 0.848, 15.094], [7.579, 4.744, 16.125], [7.853, 7.423, 18.511], [2.54, 1.652, 17.305], [8.453, 4.681, 14.213], [8.937, 2.184, 13.22], [9.484, 7.907, 16.151], [4.151, 3.275, 17.818], [3.864, 1.887, 15.634], [2.125, 10.404, 16.485], [8.819, 10.193, 14.926], [0.367, 9.63, 15.864], [4.994, 5.804, 17.327], [4.725, 10.393, 15.8], [0.834, 8.35, 14.297], [7.652, 0.533, 13.53], [0.83, 2.873, 17.397], [2.724, 3.902, 13.557], [7.055, 6.653, 15.86], [1.66, 9.286, 12.714], [1.308, 5.254, 13.638], [7.696, 8.366, 14.995]]}, "run_times": ["melt and quench of 2 cells with the learned potential PET-MAD, 64 runs (166 atoms): 2,265 to 5,915 s each on 4 vCPUs (AMD EPYC, Intel Xeon).", "r²SCAN relaxation, 128 runs (166 atoms): 116 to 1,186 s each on 16 vCPUs (AMD EPYC, Intel Xeon).", "HSE06 single point, 4 runs (166 atoms): 663 to 795 s each on 16 vCPUs (AMD EPYC, Intel Xeon)."]}